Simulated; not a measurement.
{"formula": "CuInHfSe3", "space_group": "P2_1/m", "property": "effective masses", "method": {"name": "r²SCAN without spin–orbit coupling or phonons, as the bare bands' conductivity masses, averaged over each edge's carriers at 300 K", "program": "The DFT code and BoltzTraP2 26.3.1", "known_error": "In our tests against HSE06 with spin–orbit coupling, r²SCAN's mean masses were 8% off for the electrons of 12 semiconductors and 13% off for the holes of nine, which were mostly too light."}, "notes": ["A carrier's mass is the harmonic mean over directions.", "The distance to the next band is the least at one k-point, among the states within 0.1 eV of the edge.", "Spin–orbit coupling on its heavy atoms can change the masses markedly.", "Coordinates of k are in the reciprocal axes of the conventional cell.", "The remaining notes are on the crystal's structure and ground state.", "r²SCAN puts Cu's and Ag's filled d levels too high, so such a compound's gap is typically 0.6 to 1.1 eV too narrow, and can close."], "caution": "Some of these results are doubtful; see the notes after them.", "structure": {"cell": {"a": 8.098, "b": 3.833, "c": 10.171, "beta": 112.44}, "sites": [["Cu", "2e", 0.0773, 0.25, 0.1001], ["In", "2e", 0.275, 0.25, 0.8062], ["Hf", "2e", 0.6954, 0.25, 0.6666], ["Se", "2e", 0.0784, 0.25, 0.3389], ["Se", "2e", 0.5577, 0.25, 0.3738], ["Se", "2e", 0.7537, 0.25, 0.9375]], "relaxed_in": "r²SCAN", "starting_structure": "a calculated one from the Open Quantum Materials Database"}, "values": {"electron_mass_mₑ": 0.7, "electron_masses_by_direction_mₑ": {"along b": 0.4, "normal to the bc plane": 0.85, "along c": 1.7}, "electron_density_of_states_mass_mₑ": 1.1, "effective_density_of_conduction_states_at_300_K_per_cm3": 2.9e+19, "conduction_bottom_at": "near k = (0.11, 0, 0.2)", "distance_to_the_next_conduction_band_eV": 0.15, "hole_mass_mₑ": 1.4, "hole_masses_by_direction_mₑ": {"along b": 0.79, "at 20° from the normal to the ab plane": 1.4, "at 20° from a": 5.5}, "hole_density_of_states_mass_mₑ": 3.3, "effective_density_of_valence_states_at_300_K_per_cm3": 1.5e+20, "valence_top_at": "Γ", "distance_to_the_next_valence_band_eV": 0.02}, "ground_state": {"method": "r²SCAN", "program": "dft", "energy_above_hull_meV_per_atom": 80, "magnetic_order": "none"}, "notes_on_the_results": {"notes": ["HSE06 puts the valence top at zone-boundary point k = (0.5, 0, −0.5), so the holes' masses may differ from these.", "With spin–orbit coupling the valence top is at a point near k = (0.42, 0, −0.46), so the holes' masses may differ from these."]}, "run_times": {"this_property": ["r²SCAN single point with band energies, 6 runs (12 atoms, 72 k-points): from 11 s (bands at 55 k-points) to 40 s (bands at 320 k-points) on 16 vCPUs (AMD EPYC), summing to 2.4 min.", "r²SCAN single point with band energies (12 atoms, 72 k-points, bands at 1 k-point): 15 s on 4 vCPUs (AMD EPYC).", "BoltzTraP2, band interpolation and Boltzmann transport (12 atoms, 5 bands, 641 irreducible k-points): 33 s on 4 vCPUs (AMD EPYC).", "Together these used 42 vCPU-minutes."]}}